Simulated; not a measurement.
{"formula": "Ba5Nb2O9(O2)", "space_group": "C2/c", "property": "surface energy and band edges", "of": {"face": "(1 1 0)", "termination": "half a plane of Ba4O2, with O at 0.26 Å beneath it as cut"}, "method": {"name": "r²SCAN on a slab, with HSE06 for the band edges that are marked so", "program": "dft", "known_error": "In our tests on ten faces, ionisation energies were on average 0.4 eV off in HSE06 and 0.8 in r²SCAN, and up to 1.1 and 1.7 too low (MgO), and seven faces' affinities 0.3 and 0.4 eV off on average, and up to 0.9 and 1.2; the surface energy is untested."}, "notes": ["The band edges given are the crystal's own.", "Broken O–O bonds may be left dangling, and a face that rebonds can have a far lower energy and other band edges.", "The surface stress is rough: in our test on one face of a metal, it went from 0.8 to 1.9 N/m with the mesh and the thickness.", "The cut leaves half of one plane on each side, and a face that ends in a whole plane can have very different values.", "The cut breaks 27.0 Ba–O (2.57 to 3.35 Å) and 1.8 O–O (1.49 Å) bonds per nm², for the two new faces together.", "The slab is bare and stoichiometric. A learned potential (PET-OMat) chose its cut and starting positions, from which r²SCAN relaxed it, with its middle held. A reconstruction may have been missed.", "The remaining notes are on the crystal's structure and ground state.", "In a wide-gap oxide of Ti, V, Nb, Ta, Mo or W, the gap in r²SCAN is typically 0 to 15% below the measured edge of absorption, by our tests."], "caution": "Some of these results are doubtful; see the notes after them.", "values": {"surface_energy_J_per_m2": 1.0, "ionisation_energy_eV": 3.83, "electron_affinity_eV": 0.68, "ionisation_energy_hse06_eV": 4.53, "electron_affinity_hse06_eV": 0.31, "work_function_eV": 4.32, "gap_at_face_eV": 0.0, "tensile_surface_stress_averaged_over_directions_N_per_m": 0.7, "outer_atoms_move_out_from_slab_middle_A": {"Ba": -0.26, "O": -0.17}}, "structure": {"cell": {"a": 6.077, "b": 10.46, "c": 18.371, "beta": 91.43}, "sites": [["Ba", "4e", 0, 0.163, 0.25], ["Ba", "8f", 0.0027, 0.4992, 0.3608], ["Ba", "8f", 0.0112, 0.1641, 0.4774], ["Nb", "8f", 0.0063, 0.1672, 0.6699], ["O", "4e", 0, 0.6853, 0.25], ["O", "8f", 0.027, 0.0064, 0.6235], ["O", "8f", 0.1056, 0.4635, 0.5009], ["O", "8f", 0.208, 0.2436, 0.8928], ["O", "8f", 0.2201, 0.0964, 0.7572], ["O", "8f", 0.2413, 0.2563, 0.3722]], "relaxed_in": "r²SCAN", "starting_structure": "a calculated one from the Alexandria database", "slab": {"atoms": 108, "thickness_A": 15.8, "surface_cell": {"a": 6.05, "b": 18.37, "gamma": 90.7}}}, "ground_state": {"method": "r²SCAN", "program": "dft", "energy_above_hull_meV_per_atom": 0, "magnetic_order": "none"}, "notes_on_the_results": {"notes": ["The face has states of its own at the Fermi level. Moments or a larger reconstruction could open a gap and lower the energy.", "In the slab's middle the Fermi level lies 0.5 eV under the crystal's gap. In a thick crystal, charge would pass between the face and the inside and bend the bands, so the ionisation energy and the affinity may be too low by about as much.", "HSE06 was run on a mesh that is coarse for a slab with no gap, so its band edges are less sure.", "Another cut of this face, which the learned potential puts about as low or lower, wasn't calculated to the end or failed a check."]}, "run_times": {"this_property": ["The learned potential PET-OMat, first guess at the structure, which DFT may not use (36 atoms): 10 s on 4 vCPUs (AMD EPYC).", "The learned potential PET-OMat, screening and relaxations of candidate slabs, 4 runs: from 2.1 min (at most 128 atoms, 1 face) to 19 min (at most 128 atoms, 12 faces) on 16 vCPUs, summing to 31 min.", "r²SCAN relaxation in a fixed cell (72 atoms, 6 k-points, cell with vacuum, 8 steps): 70 s on 16 vCPUs (AMD EPYC).", "r²SCAN single point, 2 runs (72 atoms): 51 s (16 k-points) and 2.7 min (8 k-points, cell with vacuum) on 4 vCPUs (Intel Xeon).", "r²SCAN single point (36 atoms, 351 k-points): 80 s on 16 vCPUs (AMD EPYC).", "r²SCAN relaxation in a fixed cell, 7 runs (cell with vacuum): from 95 s (108 atoms, 3 k-points, 9 steps) to 8.8 min (144 atoms, 12 k-points, 7 steps) on 16 vCPUs (Intel Xeon), summing to 28 min.", "r²SCAN single point, 12 runs: from 9 s (36 atoms, 40 k-points) to 14 min (108 atoms, 27 k-points, cell with vacuum) on 16 vCPUs, summing to 41 min.", "r²SCAN single point with band energies, 2 runs (cell with vacuum): 5.0 min (108 atoms, 27 k-points, bands at 11 k-points) and 5.8 min (144 atoms, 8 k-points, bands at 17 k-points) on 16 vCPUs (Intel Xeon).", "r²SCAN single point with band energies, 2 runs (36 atoms, bands at 1 k-point): 18 s (9 k-points) and 23 s (12 k-points) on 4 vCPUs (Intel Xeon).", "HSE06 single point with band energies (36 atoms, 9 k-points, bands at 1 k-point): 34 s on 16 vCPUs (Intel Xeon).", "HSE06 single point, 3 runs (cell with vacuum): from 3.0 min (72 atoms, 4 k-points) to 47 min (108 atoms, 8 k-points) on 16 vCPUs (Intel Xeon), summing to 78 min.", "Together these used 51 vCPU-hours.", "These runs were for 4 cuts of its faces together."]}}